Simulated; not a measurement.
{"formula": "Rb2SrUSe4", "space_group": "P2/m", "property": "effective masses", "method": {"name": "r²SCAN+rVV10 without spin–orbit coupling or phonons, as the bare bands' conductivity masses, averaged over each edge's carriers at 300 K", "program": "The DFT code and BoltzTraP2 26.3.1", "known_error": "We have no test on magnets or on f bands, whose masses depend strongly on the functional."}, "notes": ["A carrier's mass is the harmonic mean over directions.", "The distance to the next band is the least at one k-point, among the states within 0.1 eV of the edge.", "A density-of-states mass is that of one band with both spins which would hold as many carriers.", "The moments are held in their order, which a real crystal may have lost at 300 K. Another order, even of nearly the same energy, can halve or double a heavy mass.", "Values are capped at 50 mₑ. A heavier mass is only rough, and the interpolation's noise can make it far too light.", "In reality an actinide's 5f bands are much changed by spin–orbit coupling and by correlation, which are left out, so the figures for any edge that is made of them are only a rough guide.", "Coordinates of k are in the reciprocal axes of the conventional cell.", "The remaining notes are on the crystal's structure and ground state.", "A partly filled 5f shell has several states in r²SCAN, and a calculation can end in one that is up to 0.1 eV per atom above the lowest, with another gap and another ranking of the magnetic orders.", "The ground state's moments on uranium are the spins alone, without the orbital moments that spin–orbit coupling brings. The real moments on uranium, and their order, may be quite different, or they may vanish.", "r²SCAN puts the filled 5f levels of uranium too high and the empty ones too low, so the real gap may be much wider than r²SCAN's.", "r²SCAN+rVV10 can choose the wrong magnetic order, or give one to a crystal that really has none."], "caution": "Some of these results are doubtful; see the notes after them.", "values": {"electron_mass_mₑ": 3.0, "electron_masses_by_direction_mₑ": {"at 2° from a": 2.0, "along b": 2.0, "at 2° from the normal to the ab plane": "over 50"}, "electron_density_of_states_mass_mₑ": 2.5, "effective_density_of_conduction_states_at_300_K_per_cm3": 1e+20, "conduction_bottom_at": "zone-boundary point k = (0, 0.5, 0.5)", "distance_to_the_next_conduction_band_of_its_spin_eV": 0.2, "distance_to_the_conduction_bottom_of_the_other_spin_eV": 0.97, "hole_mass_mₑ": 2.2, "hole_masses_by_direction_mₑ": {"along b": 0.8, "at 8° from a": 10, "at 8° from the normal to the ab plane": 47}, "hole_density_of_states_mass_mₑ": 2.3, "effective_density_of_valence_states_at_300_K_per_cm3": 8.8e+19, "valence_top_at": "Γ", "distance_to_the_next_valence_band_of_its_spin_eV": 0.31, "distance_to_the_valence_top_of_the_other_spin_eV": 1.04}, "structure": {"cell": {"a": 7.584, "b": 4.382, "c": 8.243, "beta": 107.61}, "sites": [["Rb", "1a", 0, 0, 0], ["Rb", "1e", 0.5, 0.5, 0], ["Sr", "1f", 0, 0.5, 0.5], ["U", "1g", 0.5, 0, 0.5], ["Se", "2m", 0.2611, 0, 0.7023], ["Se", "2n", 0.2851, 0.5, 0.3007]], "relaxed_in": "r²SCAN+rVV10", "starting_structure": "a calculated one from the Alexandria database"}, "ground_state": {"method": "r²SCAN+rVV10", "program": "dft", "energy_above_hull_meV_per_atom": 0, "magnetic_order": "ferromagnetic", "kind_of_order_is_decided_in_this_method": false}, "notes_on_the_results": {"notes": ["Electrons, whose edge lies at the zone-boundary point k = (0, 0.5, 0.5): 1.96 mₑ at 2° from a, 2.04 along b and 75 at 2° from the normal to the ab plane, with a harmonic mean of 2.96. Their density-of-states mass, that of one band with both spins which would hold as many carriers as all their valleys do, is 2.51 mₑ. At the edge's own wavevector, the next band of its spin lies 0.30 eV higher. Among the states within 0.1 eV of the edge, that vertical distance falls to about 0.20 eV. The other spin's edge lies about 0.97 eV higher.", "The gap of these bands, 0.54 eV, is well under HSE06's, 2.26, so their edges may be other states than the real ones, or have other shapes.", "The remaining notes are on the crystal's structure and ground state.", "The magnetic order is undecided, since the lowest states are too close to rank with confidence."]}, "run_times": {"this_property": ["r²SCAN+rVV10 single point with band energies, 5 runs (8 atoms, 160 k-points, spin-polarised): from 20 s (bands at 299 k-points) to 44 s (bands at 320 k-points) on 16 vCPUs, summing to 2.6 min.", "BoltzTraP2, band interpolation and Boltzmann transport (8 atoms, 5 bands, 577 irreducible k-points): 5 s on 4 vCPUs (Intel Xeon).", "Together these used 43 vCPU-minutes."]}}